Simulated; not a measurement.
{"formula": "CdTe", "space_group": "P6_3/m", "property": "spin–orbit splittings at the band edges", "method": {"name": "r²SCAN with spin–orbit coupling", "program": "dft", "known_error": "In our tests on 11 semiconductors with no atom heavier than tellurium, r²SCAN's split-off energies were typically 5% under the measured ones (in Carrier and Wei, arXiv:cond-mat/0403409), while its gaps are usually too narrow, and its spin splittings have had only one test against measurement (Sakano et al., arXiv:1205.3005)."}, "notes": ["The bands, and so the gap, were made self-consistent with spin–orbit coupling, with no atom moved.", "The crystal has an inversion, which with time reversal keeps every level twofold, so no band's spins are split.", "The remaining notes are on the crystal's structure and ground state.", "The gap in r²SCAN+rVV10 is typically 20 to 30% too narrow, by our tests.", "With spin–orbit coupling a gap in r²SCAN+rVV10 is usually too narrow, so it needn't be nearer the real one than the gap without."], "structure": {"cell": {"a": 11.182, "c": 4.702}, "sites": [["Cd", "6h", 0.075, 0.4188, 0.25], ["Te", "6h", 0.0884, 0.6834, 0.25]], "relaxed_in": "r²SCAN+rVV10", "starting_structure": "a calculated one from the Alexandria database"}, "values": {"r²SCAN_gap_without_the_coupling_eV": 1.38, "r²SCAN_gap_with_the_coupling_eV": 1.19, "valence_top_at": "Γ", "conduction_bottom_at": "Γ", "valence_spin_splitting_meV": 0, "valence_spin_splitting_coefficient_α_eV_Å": 0, "conduction_spin_splitting_meV": 0, "conduction_spin_splitting_coefficient_α_eV_Å": 0}, "measured": ["Measured on CdTe (F-43m): band gap 1.45 eV (298 K).", "Measured on CdTe (zincblende, F-43m): band gap 1.43 eV (298 K).", "Measured on CdTe (zinc blende, F-43m): band gap 1.5 eV."], "ground_state": {"method": "r²SCAN+rVV10", "program": "dft", "energy_above_hull_meV_per_atom": 138, "magnetic_order": "none"}, "notes_on_the_results": {"notes": ["Without the coupling, the valence edge at Γ has three levels within 228 meV. With it, the second pair of levels there lies 190 meV lower than the first, and the third 578 meV lower. The closest fit to one threefold level has a split-off energy of 451 meV. That doesn't count as a value, since without the coupling another level lies 444 meV lower, and the coupling here may be strong enough to mingle the two.", "Without the coupling, the conduction edge isn't a threefold level that lies clear of the other bands, so it gets no split-off energy.", "The remaining notes are on the crystal's structure and ground state.", "The crystal lies 138 meV per atom above another structure of this formula, a measured one (COD 9008840) in space group F-43m."]}, "run_times": {"this_property": ["r²SCAN single point, 2 runs (12 atoms): 12 s (20 k-points) and 32 s (128 k-points) on 4 vCPUs (Intel Xeon).", "r²SCAN single point with band energies (12 atoms, 20 k-points, bands at 40 k-points): 14 s on 16 vCPUs (Intel Xeon).", "r²SCAN single point with band energies (12 atoms, 20 k-points, bands at 3 k-points): 13 s on 4 vCPUs (Intel Xeon).", "r²SCAN+SOC single point with band energies (12 atoms, 20 k-points, with a search for the band edges over many further k-points): 21 s on 16 vCPUs (Intel Xeon).", "Together these used 13 vCPU-minutes."]}}